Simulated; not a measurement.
{"formula": "CsAuI3", "space_group": "I4/mmm", "property": "relaxed structure and ground state", "method": {"name": "PBE", "program": "VASP 6.6.1", "in_general": "The crystal is relaxed with density functional theory in VASP, a plane-wave PAW code, using PBE, a GGA functional, with spin. DFT starts from a learned potential's guess (PET-MAD or PET-OMat) where that lies near the starting structure, and from the starting structure too where the guess goes far. A few collinear magnetic orders are tried wherever a moment survives, and the relaxation keeps the starting symmetry unless such an order lowers it. All this is at 0 K, for perfectly ordered crystals, without zero-point energy, spin–orbit coupling, a Hubbard U or long-range dispersion forces. VASP gives the energies, forces and stresses, and our own optimiser moves the atoms and the cell, with the stress corrected for the finite cutoff.", "caveats": ["Spin–orbit coupling, which is left out, may narrow this gap. In our tests on 207 iodides, pooled over methods from PBE and r²SCAN to hybrids and G₀W₀, it took 0.2 eV off the gap in the median, and up to 0.5."]}, "structure": {"cell": {"a": 8.461, "c": 12.514}, "sites": [["Cs", "4d", 0, 0.5, 0.25], ["Au", "2a", 0, 0, 0], ["Au", "2b", 0, 0, 0.5], ["I", "4e", 0, 0, 0.2094], ["I", "8h", 0.2743, 0.2743, 0]], "relaxed_in": "PBE", "starting_structure": "a measured one from the Crystallography Open Database", "before_relaxation": {"space_group": "I4/mmm", "cell": {"a": 8.284, "c": 12.092}, "sites": [["Cs", "4d", 0, 0.5, 0.25], ["Au", "2a", 0, 0, 0], ["Au", "2b", 0, 0, 0.5], ["I", "4e", 0, 0, 0.2139], ["I", "8h", 0.2742, 0.2742, 0]]}}, "values": {"volume_Å3_per_atom": 44.79, "density_g_per_cm3": 5.27, "formation_energy_eV_per_atom": -0.733, "band_gap_eV": 0.78, "least_direct_gap_eV": 0.78, "magnetic_order": "none"}, "measured": ["Measured at 297 K: a = 8.284 Å and c = 12.092 Å (Matsushita et al., Acta Crystallographica C, 1997; COD 2006239). The relaxed volume is 8.0% larger. In the measured cell, the relaxed fractional coordinates put every atom within 0.06 Å of its measured place."], "notes_on_the_results": {"notes": ["Relaxed CsAuI₃: space group I4/mmm, 10 atoms in the primitive cell, 44.79 Å³ per atom, 5.27 g/cm³", "Neighbours: Cs has 12 I (4 at 4.26 and 8 at 4.34 Å) [CsI₁₂ cuboctahedron]. Au1 has 6 I (2 at 2.62 and 4 at 3.28 Å, the nearest two 180° apart). Au2 has 6 I (4 at 2.70 and 2 at 3.64 Å) [AuI₄ square]. I1 has 2 Au at 2.62 and 3.64 Å (180° apart) and 4 Cs at 4.26 Å. I2 has 2 Au at 2.70 and 3.28 Å (180° apart) and 4 Cs at 4.34 Å.", "Formation energy: −0.733 eV per atom, from bcc Cs (space group Im-3m), fcc Au (space group Fm-3m) and solid I₂ (space group Cmce).", "Magnetism: no moments survive from a start with parallel spins.", "Band gap (PBE): 0.78 eV, direct, at a point near k = (0.48, 0, 0.13). Spin–orbit coupling, which is left out, may narrow this gap. In our tests on 207 iodides, pooled over methods from PBE and r²SCAN to hybrids and G₀W₀, it took 0.2 eV off the gap in the median, and up to 0.5. Here k is in the reciprocal axes of the conventional cell."]}, "run_times": {"this_calculation": ["VASP, PBE single point, 2 runs (10 atoms): 33 s (16 k-points, spin-polarised, light settings) and 61 s (4×4×4 k-mesh) on 16 vCPUs.", "The learned potential PET-OMat, finite-difference Hessian to precondition DFT's relaxation, 2 runs (10 atoms): 7 to 8 s each on 4 vCPUs (Intel Xeon).", "VASP, PBE relaxation, 2 runs (10 atoms): 1.8 min (75 k-points, 3 steps) and 2.3 min (3×3×3 k-mesh, 5 steps) on 16 vCPUs.", "VASP, PBE single point with band energies (10 atoms, 75 k-points, bands at 81 k-points): 3.3 min on 16 vCPUs (Intel Xeon).", "Together these used 2.4 vCPU-hours."]}}